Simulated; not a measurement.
{"formula": "SrNi5Ge2", "space_group": "Immm", "property": "electric field gradients and quadrupole couplings", "method": {"name": "r²SCAN", "program": "our DFT code", "known_error": "In our tests on 74 crystals, 83 quadrupole couplings of various elements lay typically 10% from the measured ones, and within 25% four times in five, though small ones can be far off."}, "notes": ["The gradients are for atoms at rest. Vzz is the tensor's principal value of largest size. A coupling is the size of eQVzz/h, for the isotope's tabulated quadrupole moment Q (Stone, IAEA, INDC(NDS)-0833, 2021). A site's number counts its element's sites in the structure's order."], "caution": "Some of these results are doubtful; see the notes after them.", "structure": {"cell": {"a": 3.721, "b": 6.674, "c": 9.391}, "sites": [["Sr", "2a", 0, 0, 0], ["Ni", "2d", 0.5, 0, 0.5], ["Ni", "8l", 0, 0.1828, 0.3526], ["Ge", "4j", 0.5, 0, 0.2567]], "relaxed_in": "r²SCAN", "starting_structure": "a calculated one from the Alexandria database"}, "values": {"sites": {"Sr": {"Vzz_1e21_V_per_m2": -1.83, "asymmetry": 0.34, "isotope": "87Sr", "quadrupole_coupling_size_MHz": 13.5, "highest_NQR_line_MHz": 2.23}, "Ni1": {"Vzz_1e21_V_per_m2": 0.22, "asymmetry": 0.08, "isotope": "61Ni", "quadrupole_coupling_size_MHz": 0.876, "highest_NQR_line_MHz": 0.439}, "Ni2": {"Vzz_1e21_V_per_m2": 0.96, "asymmetry": 0.81, "isotope": "61Ni", "quadrupole_coupling_size_MHz": 3.78, "highest_NQR_line_MHz": 2.09}, "Ge": {"Vzz_1e21_V_per_m2": 5.09, "asymmetry": 0.4, "Vzz_axis": "along a", "isotope": "73Ge", "quadrupole_coupling_size_MHz": 24.1, "highest_NQR_line_MHz": 3.97}}}, "ground_state": {"method": "r²SCAN", "program": "our DFT code", "energy_above_hull_meV_per_atom": 98, "magnetic_order": "none"}, "notes_on_the_results": {"notes": ["By Löwdin's projections, Ge's p orbital along the axis of Vzz holds 1.00 electrons, and the two across it 1.10 each on average. These counts move charge from anions to cations, so they compare only between sites with like neighbours, and to about 0.03 electron. In our tests an imbalance of under 0.2 electron followed the gradient poorly.", "The gradient at Ni1 and Ni2 is less sure than the known error says. In our repeats of gradients over 0.3 × 10²¹ V/m² that passed our other checks, our DFT code's and VASP's sizes differed by over a quarter at 17 of 48 sites of Ni and 12 of 44 of Ir, against 4% of all others.", "At Sr, Ni1 and Ni2, a coarser mesh of k-points may change the gradient by up to a quarter, or by 0.04 × 10²¹ V/m² where it is small.", "Where the asymmetry is near 1, Vzz's sign and axis say little."]}, "run_times": {"this_property": ["Our DFT code, r²SCAN single point with electric field gradients, 2 runs (8 atoms): 15 s (1,728 k-points) and 22 s (3,645 k-points) on 16 vCPUs (AMD EPYC).", "Our DFT code, r²SCAN single point (8 atoms, 864 k-points): 67 s on 4 vCPUs (Intel Xeon).", "Together these used 14 vCPU-minutes."]}}